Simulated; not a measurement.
{"formula": "Sc3AuAl3Ge2", "space_group": "P-62m", "property": "Bader charges", "method": {"name": "r²SCAN, with Bader's analysis of the density", "program": "our DFT code", "known_error": "In our tests on over 100 crystals, our DFT code's and VASP's mean charges of an element differed by 0.01 e in the median, and by about 0.3 e at most, in perchlorates, where our DFT code's match a calculation with all the electrons."}, "notes": ["A Bader charge is not an oxidation state: in a salt it's usually smaller, and in an alloy it also counts how the atoms share the space.", "Our own script averages the atoms' charges, and gives any maximum of the density on a bond between two like atoms of a non-metal or metalloid to those atoms.", "Electrons between the atoms, as in an electride, count as an atom's unless the density has a maximum there.", "The values leave out spin–orbit coupling."], "values": {"mean_charges_e": {"Sc": 1.49, "Au": -3.58, "Al": 1.34, "Ge": -2.45}, "mean_basin_volumes_Å3": {"Sc": 11.8, "Au": 34.4, "Al": 10.2, "Ge": 30.1}}, "structure": {"cell": {"a": 6.753, "c": 4.073}, "sites": [["Sc", "3f", 0.4165, 0, 0], ["Au", "1a", 0, 0, 0], ["Al", "3g", 0.7562, 0, 0.5], ["Ge", "2d", "1/3", "2/3", 0.5]], "relaxed_in": "r²SCAN", "starting_structure": "a calculated one from the Open Quantum Materials Database"}, "ground_state": {"method": "r²SCAN", "program": "our DFT code", "energy_above_hull_meV_per_atom": 0, "magnetic_order": "none"}, "run_times": {"this_property": ["Our DFT code, r²SCAN single point with Bader charges (9 atoms, 768 k-points): 39 s on 4 vCPUs (AMD EPYC)."]}}